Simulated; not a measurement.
{"formula": "Cs2NaLaBr6", "space_group": "Fm-3m", "property": "band gap", "method": {"name": "HSE06, without phonons or spin–orbit coupling, but for the values that name the coupling", "program": "dft", "known_error": "In our tests on ten ionic halides to which it gave 4 to 6 eV, HSE06 was 1.1 to 2.6 eV narrower than the measured band gap."}, "notes": ["The change that spin–orbit coupling makes to the gap is from HSE06 made self-consistent with it."], "values": {"band_gap_eV": 5.51, "gap_type": "direct", "valence_top_at": "Γ", "conduction_bottom_at": "Γ", "least_direct_gap_eV": 5.51, "band_gap_with_spin_orbit_eV": 5.38, "least_direct_gap_with_spin_orbit_eV": 5.38}, "structure": {"cell": {"a": 11.466}, "sites": [["Cs", "8c", 0.25, 0.25, 0.25], ["Na", "4a", 0, 0, 0], ["La", "4b", 0.5, 0.5, 0.5], ["Br", "24e", 0.2471, 0, 0]], "relaxed_in": "r²SCAN+rVV10", "starting_structure": "a calculated one from the Materials Project"}, "ground_state": {"method": "r²SCAN+rVV10", "program": "dft", "energy_above_hull_meV_per_atom": 24, "band_gap_eV": 4.6, "magnetic_order": "none"}, "run_times": {"this_property": ["HSE06 single point with band energies (10 atoms, 16 k-points, bands at 2 k-points): 12 s on 16 vCPUs (AMD EPYC).", "r²SCAN+SOC single point with band energies (10 atoms, 16 k-points, with a search for the band edges over many further k-points): 6 s on 16 vCPUs (AMD EPYC).", "HSE06+SOC single point with band energies (10 atoms, 16 k-points, bands at 1 k-point): 64 s on 16 vCPUs (AMD EPYC).", "r²SCAN single point, 2 runs (10 atoms): 6 s (3×3×3 k-mesh) and 10 s (5×5×5 k-mesh) on 4 vCPUs (AMD EPYC).", "r²SCAN single point with band energies, 2 runs (10 atoms, 3×3×3 k-mesh): 7 s (bands at 2 k-points) and 10 s (bands at 22 k-points) on 4 vCPUs (AMD EPYC).", "Together these used 24 vCPU-minutes."]}}